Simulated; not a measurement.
{"formula": "Ba3Se2S", "space_group": "C2/c", "property": "refractive index and optical absorption", "method": {"name": "r²SCAN+rVV10 by independent particles, moved to HSE06's gap, without excitons, local fields, phonons or spin–orbit coupling", "program": "dft", "known_error": "In our tests on 54 crystals with direct gaps over 1.2 eV, it missed the refractive index measured below the gap by 3% on average, while Abbe numbers were about a quarter too high, and absorption near the edge was often only half the measured."}, "notes": ["The onsets share the error of HSE06's gap. In our tests on 150 semiconductors to which it gave 1 to 4 eV, HSE06 missed the measured gap by 0.3 eV on average, and was up to about 1 eV too narrow in ionic ones.", "Coordinates of k are in the reciprocal axes of the conventional cell.", "The remaining notes are on the crystal's structure and ground state.", "The gap in r²SCAN+rVV10 is typically 20 to 30% too narrow, by our tests."], "caution": "Some of these results are doubtful; see the notes after them.", "values": {"refractive_index_at_long_wavelengths": 2.16, "electronic_permittivity": 4.66, "refractive_index_at_589_nm": 2.28, "birefringence_at_long_wavelengths": 0.001, "birefringence_at_589_nm": 0.001, "abbe_number": 12, "onset_of_direct_absorption_at_1_per_μm_eV": 3.07, "onset_above_band_gap_eV": 0.21, "onset_of_direct_absorption_at_10_per_μm_eV": 3.35, "direct_absorption_at_589_nm_per_μm": 0, "efficiency_of_an_ideal_solar_cell_0.5_μm_thick_by_direct_absorption_percent": 3.5}, "structure": {"cell": {"a": 8.008, "b": 13.87, "c": 8.002, "beta": 109.45}, "sites": [["Ba", "4c", 0.25, 0.25, 0], ["Ba", "8f", 0.2422, 0.0808, 0.5011], ["Se", "4e", 0, 0.2512, 0.25], ["Se", "4e", 0, 0.5832, 0.25], ["S", "4e", 0, 0.916, 0.25]], "relaxed_in": "r²SCAN+rVV10", "starting_structure": "a calculated one from the Alexandria database"}, "ground_state": {"method": "r²SCAN+rVV10", "program": "dft", "energy_above_hull_meV_per_atom": 6, "magnetic_order": "none"}, "notes_on_the_results": {"notes": ["Every transition is moved up by 0.55 eV, which makes the least direct gap 3.06 eV, as in HSE06. The band gap in HSE06 is 2.87 eV, and without phonons nothing is absorbed between the two.", "The transition across r²SCAN+rVV10's least direct gap, at the zone-boundary point k = (0.5, 0.5, −0.5), is allowed: its Kane energy 2|p|²/m is 2.36 eV, as a mean over polarisations. That is summed over the 2 transitions within about 0.03 eV of the lowest.", "The polarisations' onsets lie close together: their spread, from where one reaches 1 per μm to where all do, is 0.02 eV.", "Up to 10 eV, the mean ε₂, smoothed by 0.1 eV, has peaks of 7.3 at 6.7 eV and 7.4 at 7.5 eV.", "Sunlight (AM1.5G) offers 2.6 mA/cm² above the band gap of 2.87 eV, of which a film 500 nm thick on a mirror, with no reflection at its front, absorbs 1.5 by direct transitions. With only the radiative loss of a perfect absorber with that gap, a film's efficiency would be 3.5%.", "Spin–orbit coupling, which is left out, narrows the least direct gap by 0.14 eV, and may move the onsets by as much."]}, "run_times": {"this_property": ["HSE06 single point with band energies (12 atoms, 3×3×3 k-mesh, bands at 5 k-points): 35 s on 16 vCPUs (Intel Xeon).", "r²SCAN+rVV10 single point with independent-particle optics (12 atoms, 36 k-points, 170 bands, k·p interpolation between the k-points): 3.0 min on 4 vCPUs (Intel Xeon).", "r²SCAN+rVV10 single point with independent-particle optics (12 atoms, 36 k-points, 1 k-point for the optics, 59 empty bands): 80 s on 4 vCPUs (Intel Xeon).", "Together these used 27 vCPU-minutes."]}}